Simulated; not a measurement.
{"formula": "Ag2CdBr2Cl2", "space_group": "Pmn2_1", "property": "band gap", "method": {"name": "HSE06, without phonons or spin–orbit coupling, but for the values that name the coupling", "program": "dft", "known_error": "In our tests on 80 compounds of Cu or Ag, HSE06 missed the measured gap by 0.35 eV on average, and was usually too narrow."}, "notes": ["Coordinates of k are in the reciprocal axes of the conventional cell."], "caution": "The crystal's structure or ground state is in some doubt; see the notes after the results.", "structure": {"cell": {"a": 7.669, "b": 7.401, "c": 6.831}, "sites": [["Ag", "4b", 0.1987, 0.1833, 0], ["Cd", "2a", 0, 0.6847, 0.0256], ["Br", "2a", 0, 0.3846, 0.2287], ["Br", "2a", 0, 0.6522, 0.6505], ["Cl", "4b", 0.2625, 0.8573, 0.1349]], "relaxed_in": "r²SCAN+rVV10", "starting_structure": "a calculated one, made by putting other elements into a structure from the Materials Project or the Crystallography Open Database and relaxing it with the learned potential PET-OMat"}, "values": {"band_gap_eV": 2.87, "gap_type": "indirect", "valence_top_at": "zone-boundary point k = (0, 0.5, 0)", "conduction_bottom_at": "Γ", "least_direct_gap_eV": 2.91, "least_direct_gap_at": "Γ", "band_gap_with_spin_orbit_eV": 2.86}, "ground_state": {"method": "r²SCAN+rVV10", "program": "dft", "energy_above_hull_meV_per_atom": 100, "band_gap_eV": 1.98, "magnetic_order": "none"}, "notes_on_the_results": {"notes": ["The gap with spin–orbit coupling is HSE06's, less the 0.01 eV that the coupling takes from the gap in r²SCAN on this structure.", "The remaining notes are on the crystal's structure and ground state.", "The crystal's relaxation moved far from the starting structure."]}, "run_times": {"this_property": ["HSE06 single point with band energies (14 atoms, 36 k-points, bands at 6 k-points): 74 s on 16 vCPUs (Intel Xeon).", "r²SCAN single point, 2 runs (14 atoms): 23 s (36 k-points) and 44 s (96 k-points) on 4 vCPUs (Intel Xeon).", "r²SCAN single point with band energies, 2 runs (14 atoms, 36 k-points): 26 s (bands at 8 k-points) and 43 s (bands at 35 k-points) on 4 vCPUs (Intel Xeon).", "r²SCAN+SOC single point with band energies (14 atoms, 36 k-points, with a search for the band edges over many further k-points): 2.2 min on 16 vCPUs (Intel Xeon).", "Together these used 64 vCPU-minutes.", "Of these, the runs added for a study of the band edges with spin–orbit coupling (methods run: r²SCAN, r²SCAN+SOC) used 44 vCPU-minutes.", "A calculation may also rest on runs that weren't added for it."]}}